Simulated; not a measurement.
{"formula": "Ge2TeSe", "space_group": "Pm", "property": "electric field gradients and quadrupole couplings", "method": {"name": "r²SCAN+rVV10", "program": "dft", "known_error": "These runs use's own PAW data, which differ from the ground state's."}, "notes": ["The gradients are for atoms at rest. Vzz is the tensor's principal value of largest size. A coupling is the size of eQVzz/h, for the isotope's tabulated quadrupole moment Q (Stone, IAEA, INDC(NDS)-0833, 2021). A site's number counts its element's sites in the structure's order.", "Spin–orbit coupling is left out, which can move the gradients at and beside Te. In our tests it moved some heavy elements' by next to nothing, and Bi's in Bi₂Se₃ by over half."], "caution": "Some of these results are doubtful; see the notes after them.", "structure": {"cell": {"a": 4.276, "b": 4.045, "c": 5.91, "beta": 94.32}, "sites": [["Ge", "1a", 0, 0, 0], ["Ge", "1b", 0.4645, 0.5, 0.4688], ["Te", "1a", 0.9223, 0, 0.5162], ["Se", "1b", 0.3965, 0.5, 0.03]], "relaxed_in": "r²SCAN+rVV10", "starting_structure": "an ordered model of a disordered alloy, made by putting other elements into a structure from the Materials Project or the Crystallography Open Database and relaxing it with the learned potential PET-OMat"}, "values": {"sites": {"Ge1": {"Vzz_1e21_V_per_m2": -3.02, "asymmetry": 0.7, "Vzz_axis": "at 80° to its shortest bond (to Se)", "isotope": "73Ge", "quadrupole_coupling_size_MHz": 14.3, "highest_NQR_line_MHz": 2.29}, "Ge2": {"Vzz_1e21_V_per_m2": 2.62, "asymmetry": 0.48, "Vzz_axis": "at 16° to its shortest bond (to Se)", "isotope": "73Ge", "quadrupole_coupling_size_MHz": 12.4, "highest_NQR_line_MHz": 2.03}, "Te": {"Vzz_1e21_V_per_m2": -2.48, "asymmetry": 0.87}, "Se": {"Vzz_1e21_V_per_m2": -7.18, "asymmetry": 0.42}}}, "ground_state": {"method": "r²SCAN+rVV10", "program": "dft", "energy_above_hull_meV_per_atom": 58, "magnetic_order": "none"}, "notes_on_the_results": {"notes": ["By Löwdin's projections in the DFT code, Ge1's p orbital along the axis of Vzz holds 0.75 electrons, and the two across it 0.65 each on average; Ge2's p orbital along the axis of Vzz holds 0.66 electrons, and the two across it 0.76 each on average. These counts move charge from anions to cations, so they compare only between sites with like neighbours, and to about 0.03 electron. In our tests an imbalance of under 0.2 electron followed the gradient poorly.", "At Te and Se, a coarser mesh of k-points may change the gradient by up to a quarter, or by 0.04 × 10²¹ V/m² where it is small.", "Where the asymmetry is near 1, Vzz's sign and axis say little.", "The remaining notes are on the crystal's structure and ground state.", "The ground state's bands, in r²SCAN+rVV10, touch or overlap only slightly, and that functional can close a real gap."]}, "run_times": {"this_property": ["r²SCAN+rVV10 single point with electric field gradients (4 atoms, 10,108 k-points): 1.8 min on 16 vCPUs (Intel Xeon).", "r²SCAN+rVV10 single point with electric field gradients on a coarser k-mesh as a check (4 atoms, 3,800 k-points): 2.8 min on 4 vCPUs (Intel Xeon).", "r²SCAN+rVV10 single point (4 atoms, 350 k-points): 15 s on 4 vCPUs (AMD EPYC).", "Together these used 40 vCPU-minutes."]}}